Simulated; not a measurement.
{"formula": "HfZr2", "space_group": "Pnma", "property": "relaxed structure and formation energy", "method": {"name": "r²SCAN", "program": "dft", "known_error": "On alloys and other crystals with few anions or none in our tests, it missed measured formation enthalpies by 0.05 eV per atom and volumes by 1.5% on average. Its competing phases and elements may have used any of our builds. Put on one zero, their energies agreed within 0.13 meV per atom in nine of ten, but about one magnetic run in fifty ended in another state."}, "notes": ["A learned potential took the relaxation's first steps, and DFT finished it. No distortion of lower symmetry was looked for, except any that an order of spins or orbitals brings, so the crystal may be unstable against one.", "The values with spin–orbit coupling rest on a further run, with no atom moved. All the others leave it out.", "The hull is built from a list of measured and predicted phases of these elements, in the same method. Most of those were relaxed by a learned potential and then loosely by DFT, which in a few left the potential's cell as it was.", "In our tests the cohesive energies of 22 transition metals missed by 0.4 eV per atom on average, and a compound carries its elements' errors in proportion.", "The states at the Fermi level are averaged over about 0.1 eV.", "A label such as Zr1 counts that element's sites, in the structure's order.", "The formation energy is relative to hcp Hf and ω-Zr (lower in r²SCAN than its usual form)."], "caution": "Some of these results are doubtful; see the notes after them.", "values": {"formation_energy_eV_per_atom": 0.01, "energy_above_hull_meV_per_atom": 40, "cohesive_energy_eV_per_atom": 5.9, "band_gap_eV": 0.0, "states_at_fermi_level_per_eV_per_atom": 0.71, "unenhanced_sommerfeld_coefficient_mJ_per_K2_per_mol_of_atoms": 1.68, "density_g_per_cm3": 8.64, "volume_Å3_per_atom": 23.11, "magnetic_order": "none", "formation_energy_with_spin_orbit_eV_per_atom": 0.008, "band_gap_with_spin_orbit_eV": 0.0, "states_at_fermi_level_with_spin_orbit_per_eV_per_atom": 0.72, "dimensions_of_bonding": 3, "is_polar": false, "nearest_neighbours_Å": {"Hf–Zr": 3.16, "Zr–Zr": 3.17}, "neighbours": {"Hf": "10 Zr at 3.16 to 3.24 Å and 2 Hf at 3.22 Å [anticuboctahedron]", "Zr1": "5 Hf (4 at 3.16 and 1 at 3.24 Å) and 7 Zr at 3.17 to 3.28 Å [anticuboctahedron]", "Zr2": "7 Zr at 3.17 to 3.28 Å and 5 Hf at 3.17 to 3.24 Å [anticuboctahedron]"}, "lowest_mixture_of_other_formulas": [{"formula": "HfZr5", "space_group": "Pmmm", "share_of_atoms": 0.8, "formation_energy_eV_per_atom": -0.015, "structure_is_from": "our own calculations"}, {"formula": "Hf", "share_of_atoms": 0.2}], "energy_above_that_mixture_meV_per_atom": 22}, "measured": ["Measured on HfZr2 (phase not stated): band gap 0 eV (a metal, no gap)."], "structure": {"cell": {"a": 5.602, "b": 5.114, "c": 9.683}, "sites": [["Hf", "4c", 0.1701, 0.25, 0.1681], ["Zr", "4c", 0.1606, 0.25, 0.8331], ["Zr", "4c", 0.1679, 0.25, 0.4985]], "relaxed_in": "r²SCAN", "before_relaxation": {"source": "a calculated one from the Alexandria database", "space_group": "Pnma", "cell": {"a": 5.581, "b": 5.129, "c": 9.67}, "sites": [["Hf", "4c", 0.1703, 0.25, 0.1679], ["Zr", "4c", 0.1627, 0.25, 0.8333], ["Zr", "4c", 0.1684, 0.25, 0.4983]]}}, "notes_on_the_results": {"notes": ["The crystal lies 40 meV per atom above another structure of this formula, one from OQMD in space group P6/mmm. That structure has a formation energy of −0.030 eV per atom and 22.7 Å³ per atom, and is listed with 3 atoms in its primitive cell. On its own mesh of k-points, that structure's gap is zero in r²SCAN.", "No lower state came from starting with parallel spins."]}, "run_times": {"relaxation_and_ground_state": ["The learned potential PET-MAD, first guess at the structure, which DFT may not use (12 atoms): 14 s on 4 vCPUs (AMD EPYC).", "r²SCAN single point, 4 runs (12 atoms): from 20 s (120 k-points, light settings) to 34 s (120 k-points, spin-polarised, light settings) on 4 vCPUs (Intel Xeon), summing to 1.9 min.", "r²SCAN single point (12 atoms, 336 k-points): 11 s on 16 vCPUs (Intel Xeon).", "r²SCAN relaxation, 2 runs (12 atoms, 4 steps): 13 s (144 k-points) and 21 s (336 k-points) on 16 vCPUs (Intel Xeon).", "r²SCAN single point with band energies (12 atoms, 180 k-points, bands at 165 k-points): 19 s on 16 vCPUs (Intel Xeon).", "r²SCAN single point with density of states (12 atoms, 64 k-points, 512-point k-mesh for the density of states): 10 s on 16 vCPUs (Intel Xeon).", "r²SCAN+SOC single point with density of states (12 atoms, 64 k-points, 512-point k-mesh for the density of states): 89 s on 16 vCPUs (Intel Xeon).", "Together these used 52 vCPU-minutes."]}}